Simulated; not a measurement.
{"formula": "PtAu2Zn8", "space_group": "C2/m", "property": "relaxed structure and formation energy", "method": {"name": "r²SCAN", "program": "dft", "known_error": "On alloys and other crystals with few anions or none in our tests, it missed measured formation enthalpies by 0.05 eV per atom and volumes by 1.5% on average. Its competing phases and elements may have used any of our builds. Put on one zero, their energies agreed within 0.13 meV per atom in nine of ten, but about one magnetic run in fifty ended in another state."}, "notes": ["A learned potential took the relaxation's first steps, and DFT finished it. No distortion of lower symmetry was looked for, except any that an order of spins or orbitals brings, so the crystal may be unstable against one.", "The values with spin–orbit coupling rest on a further run, with no atom moved. All the others leave it out.", "The hull is built from a list of measured and predicted phases of these elements, in the same method. Most of those were relaxed by a learned potential and then loosely by DFT, which in a few left the potential's cell as it was.", "In our tests the cohesive energies of 22 transition metals missed by 0.4 eV per atom on average, and a compound carries its elements' errors in proportion.", "The states at the Fermi level are averaged over about 0.1 eV.", "A label such as Zn1 counts that element's sites, in the structure's order.", "The formation energy is relative to fcc Pt, fcc Au and hcp Zn.", "Our list of phases has no other structure of this formula, so none was compared."], "values": {"formation_energy_eV_per_atom": -0.175, "energy_above_hull_meV_per_atom": 104, "cohesive_energy_eV_per_atom": 2.38, "band_gap_eV": 0.0, "states_at_fermi_level_per_eV_per_atom": 0.25, "unenhanced_sommerfeld_coefficient_mJ_per_K2_per_mol_of_atoms": 0.59, "density_g_per_cm3": 10.64, "volume_Å3_per_atom": 15.77, "magnetic_order": "none", "formation_energy_with_spin_orbit_eV_per_atom": -0.175, "band_gap_with_spin_orbit_eV": 0.0, "states_at_fermi_level_with_spin_orbit_per_eV_per_atom": 0.25, "dimensions_of_bonding": 3, "is_polar": false, "nearest_neighbours_Å": {"Zn–Zn": 2.5, "Pt–Zn": 2.52, "Au–Zn": 2.53}, "neighbours": {"Pt": "12 Zn at 2.52 to 2.97 Å [distorted cuboctahedron]", "Au": "8 Zn at 2.53 to 2.78 Å", "Zn1": "1 Pt at 2.52 Å, 2 Au at 2.53 Å and 6 Zn (2 at 2.73, 2 at 2.94 and 2 at 3.17 Å)", "Zn2": "8 Zn at 2.50 to 3.00 Å, 1 Pt at 2.54 Å and 2 Au at 2.74 Å", "Zn3": "8 Zn at 2.57 to 3.17 Å, 2 Au at 2.58 and 2.78 Å and 2 Pt at 2.75 and 2.97 Å"}, "shortest_distances_of_other_pairs_Å": {"Au–Au": 3.63}, "lowest_mixture_of_other_formulas": [{"formula": "AuZn3", "space_group": "Pm-3n", "share_of_atoms": 0.485, "formation_energy_eV_per_atom": -0.18, "structure_is_from": "the Materials Project"}, {"formula": "PtZn3", "space_group": "I4/mmm", "share_of_atoms": 0.364, "formation_energy_eV_per_atom": -0.441, "structure_is_from": "the Materials Project"}, {"formula": "Au2Zn3", "space_group": "Cmcm", "share_of_atoms": 0.151, "formation_energy_eV_per_atom": -0.211, "structure_is_from": "Alexandria"}], "energy_above_that_mixture_meV_per_atom": 104}, "structure": {"cell": {"a": 6.773, "b": 12.38, "c": 4.418, "beta": 110.51}, "sites": [["Pt", "2a", 0, 0, 0], ["Au", "4h", 0, 0.3033, 0.5], ["Zn", "4g", 0, 0.2036, 0], ["Zn", "4i", 0.4006, 0, 0.2028], ["Zn", "8j", 0.2015, 0.104, 0.6398]], "relaxed_in": "r²SCAN", "before_relaxation": {"source": "a calculated one from the Alexandria database", "space_group": "C2/m", "cell": {"a": 6.955, "b": 12.502, "c": 4.486, "beta": 113.16}, "sites": [["Pt", "2a", 0, 0, 0], ["Au", "4h", 0, 0.3062, 0.5], ["Zn", "4g", 0, 0.2046, 0], ["Zn", "4i", 0.401, 0, 0.1962], ["Zn", "8j", 0.2024, 0.1064, 0.6441]]}}, "notes_on_the_results": {"notes": ["No lower state came from starting with parallel spins."]}, "run_times": {"relaxation_and_ground_state": ["The learned potential PET-MAD, first guess at the structure, which DFT may not use (11 atoms): 16 s on 4 vCPUs (Intel Xeon).", "r²SCAN single point, 2 runs (11 atoms): 20 s (192 k-points, light settings) and 31 s (63 k-points, spin-polarised) on 4 vCPUs (Intel Xeon).", "r²SCAN single point, 3 runs (11 atoms): from 10 s (192 k-points, spin-polarised, light settings) to 21 s (576 k-points) on 16 vCPUs (Intel Xeon), summing to 43 s.", "r²SCAN relaxation, 2 runs (11 atoms): 19 s (216 k-points, 6 steps) and 34 s (576 k-points, 4 steps) on 16 vCPUs (Intel Xeon).", "r²SCAN single point with band energies (11 atoms, 275 k-points, bands at 387 k-points): 21 s on 16 vCPUs (Intel Xeon).", "r²SCAN single point with density of states (11 atoms, 105 k-points, 840-point k-mesh for the density of states): 27 s on 16 vCPUs (Intel Xeon).", "r²SCAN+SOC single point with density of states (11 atoms, 105 k-points, 840-point k-mesh for the density of states): 61 s on 16 vCPUs (Intel Xeon).", "Together these used 59 vCPU-minutes."]}}